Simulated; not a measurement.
{"formula": "IrCuGa2", "space_group": "Cmme", "property": "optical response and colour of a metal", "method": {"name": "r²SCAN", "program": "dft", "known_error": "In our tests on 21 metals, its reflectance near 633 nm missed the measured one by 4 percentage points in the median, but by 19 to 28 in copper, TiN and AuAl₂, and in an earlier test by 38 in VN."}, "notes": ["The spectrum is that of independent particles, without local fields or spin–orbit coupling. The free electrons' damping isn't calculated, but taken as 0.1 eV. The transitions between bands are smeared by 0.1 eV, and their lifetimes, which would smooth peaks and dips, are left out.", "A reflectance is a flat surface's at normal incidence, and the colour is that of its mirror reflection in daylight. They and ε are means over polarisations. The film is free-standing and has that mean ε, and the sunlight is AM1.5G. The sphere is far smaller than the wavelength, and a value for a range is a mean over photon energy.", "r²SCAN puts the filled d bands of Cu too high, so any transitions from them begin too low, in a true metal by some tenths of an eV.", "The lowest plasmon is taken as the first energy at which ε₁ rises through zero with an ε₂ under 2, or under 5 if that zero is sharp. The strongest peak of energy loss can lie far higher. Over 8 eV ε₁ often grazes zero, so the plasmon can be many eV wide, and another zero could have counted. Its energy hasn't been tested against measurement."], "values": {"unscreened_plasma_energy_of_free_electrons_eV": 2.19, "least_unscreened_plasma_energy_over_polarisations_eV": 1.99, "polarisation_of_plasmon_and_onset": "along a", "lowest_plasmon_eV": 18.0, "interband_onset_eV": 0.42, "reflectance_percent": {"450 nm": 52, "550 nm": 51, "633 nm": 53, "650 nm": 53}, "permittivity_at_633_nm": {"ε1": 13, "ε2": 25}, "interband_ε2": {"0.5 eV": 3.4, "0.75 eV": 7.3, "1 eV": 12, "1.25 eV": 17, "1.5 eV": 25, "2 eV": 24, "3 eV": 22, "5 eV": 12}, "colour_CIELAB": {"L*": 77, "a*": 1, "b*": 0, "C*": 1}, "sunlight_absorbed_by_an_opaque_piece_percent": 48, "daylight_through_a_10_nm_film_percent": 18, "width_of_hyperbolic_range_eV": 0.0, "absorption_of_a_small_sphere_in_water_um2_per_um3": {"400 to 700 nm": 8.7, "700 to 1350 nm": 2.0}, "mean_interband_ε2_from_800_to_2500_nm": 13}, "structure": {"cell": {"a": 5.078, "b": 8.148, "c": 5.248}, "sites": [["Ir", "4g", 0, 0.25, 0.314], ["Cu", "4a", 0.25, 0, 0], ["Ga", "4b", 0.25, 0, 0.5], ["Ga", "4g", 0, 0.25, 0.8292]], "relaxed_in": "r²SCAN", "starting_structure": "a calculated one, made by putting other elements into a structure from the Materials Project or the Crystallography Open Database and relaxing it with the learned potential PET-OMat"}, "ground_state": {"method": "r²SCAN", "program": "dft", "energy_above_hull_meV_per_atom": 12, "magnetic_order": "none"}, "notes_on_the_results": {"notes": ["The free electrons' plasma energy is 2.19 eV (2.4 along a, 2.2 along b and 2.0 along c). The plasmon is given for light polarised along a, where the crystal conducts best. That polarisation's ε₁ first rises through zero at 0.42 eV, but with an ε₂ of 8.5 that is too damped to count as a plasmon. The lowest zero that is sharp, or has little loss, is the plasmon at 18.00 eV.", "Up to 8 eV, the mean ε₂ of the transitions between bands has a local peak of 30 at 1.7 eV. For light polarised along a, the ε₂ of the transitions between bands first reaches 1 at 0.42 eV. A clear window, in which it stays under 1 just above the plasmon, is looked for only where the plasmon lies under 5 eV.", "At 633 nm, depending on the polarisation, it reflects 56% along a, 49% along b and 52% along c, a contrast of 7 points.", "The absorption of a small sphere of it in water has no strong, clear peak between 0.5 and 5 eV, but rises to 40 μm² per μm³ by 5 eV. The sphere's plasmon needs ε₁ near −3.5 and a small ε₂.", "From 3.35 eV to 4.78 eV, ε₁ is negative for one polarisation and positive for another, and that is the widest of several such stretches. But to count as hyperbolic it has to be larger in size than ε₂ in both, and no such range is 0.05 eV wide. Within that stretch it comes nearest at 4.36 eV, where ε is 0.42 + 12i along a, 2.8 + 14i along b and −1.6 + 11i along c."]}, "run_times": {"this_property": ["r²SCAN single point with independent-particle optics (8 atoms, 576 k-points, 288-point k-mesh for the optics, 108 bands, k·p interpolation between the k-points): 72 s on 4 vCPUs (AMD EPYC)."]}}